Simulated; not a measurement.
{"formula": "NaH2AsO4·H2O", "space_group": "P2_1/m", "property": "Seebeck coefficient against doping and temperature", "of": {"carriers": "holes"}, "method": {"name": "Boltzmann equation at a constant relaxation time, on HSE06's bands with spin–orbit coupling, as our own script fitted them to its levels and r²SCAN's", "program": "The DFT code and BoltzTraP2 26.3.1", "known_error": "In our only tests with gaps over 1 eV in r²SCAN, on three oxides and TiCoSb, whose gaps reach 2.2 eV, it fell short of all 14 measured coefficients, typically by a third."}, "notes": ["BoltzTraP2 interpolated the bands from 156 k-points that symmetry leaves distinct, and misses further points near the edges by about 1 meV.", "Each mass is that of one parabolic band with as many holes and the same conductivity or Seebeck coefficient.", "The values without an axis are for grains of all orientations side by side. In so low a symmetry the axes are the conductivity's principal ones, which are found anew at each doping and temperature.", "While one sign of carrier conducts, the coefficient depends on how the relaxation time changes with energy, and not on its length. The second set of values has scattering in proportion to the density of states, which in doped crystals missed measurements by more, nearly always falling short, and sometimes had the wrong sign.", "Doping only moves the Fermi level in the static crystal's bands, which is crude at 10²¹ per cm³. Phonon drag and polarons are left out, and whether the crystal can be so doped or so heated isn't calculated.", "The remaining notes are on the crystal's structure and ground state.", "The gap in r²SCAN+rVV10 is typically 20 to 30% too narrow, by our tests."], "caution": "Some of these results are doubtful; see the notes after them.", "values": {"net_doping_per_cm3": [1e+18, 1e+19, 1e+20, 1e+21], "seebeck_coefficient_microvolt_per_K": {"300 K": [780, 582, 384, 189], "600 K": [837, 639, 441, 242], "900 K": [874, 676, 478, 280]}, "seebeck_coefficient_with_scattering_by_density_of_states_microvolt_per_K": {"300 K": [735, 537, 339, 147], "600 K": [810, 612, 413, 217], "900 K": [861, 663, 464, 268]}, "seebeck_coefficient_by_axis_microvolt_per_K": {"best conducting": {"300 K": [777, 578, 380, 186], "600 K": [821, 623, 424, 224], "900 K": [842, 644, 445, 245]}, "second": {"300 K": [799, 600, 402, 208], "600 K": [884, 685, 487, 292], "900 K": [933, 735, 537, 340]}, "third": {"300 K": [759, 560, 362, 169], "600 K": [838, 640, 442, 246], "900 K": [896, 698, 500, 304]}}, "conductivity_over_relaxation_time_1e18_per_ohm_m_s": {"300 K": [0.0037, 0.037, 0.37, 3.4], "600 K": [0.0023, 0.023, 0.23, 2.2], "900 K": [0.0017, 0.017, 0.17, 1.6]}, "conductivity_over_relaxation_time_by_axis_1e18_per_ohm_m_s": {"best conducting": {"300 K": [0.0083, 0.083, 0.82, 7.6], "600 K": [0.0049, 0.049, 0.49, 4.5], "900 K": [0.0032, 0.032, 0.32, 3.0]}, "second": {"300 K": [0.0021, 0.021, 0.21, 2.1], "600 K": [0.0017, 0.017, 0.17, 1.7], "900 K": [0.0016, 0.016, 0.16, 1.6]}, "third": {"300 K": [0.0007, 0.007, 0.069, 0.59], "600 K": [0.0004, 0.004, 0.04, 0.37], "900 K": [0.00031, 0.0031, 0.031, 0.29]}}, "fermi_level_below_the_valence_band_top_eV": {"300 K": [-0.18, -0.12, -0.06, 0.0], "600 K": [-0.42, -0.3, -0.18, -0.05], "900 K": [-0.67, -0.49, -0.31, -0.13]}, "conductivity_mass_in_electron_masses": {"300 K": [7.6, 7.6, 7.7, 8.3], "600 K": [12, 12, 12, 13], "900 K": [17, 17, 17, 17]}, "seebeck_mass_in_electron_masses": {"300 K": [9.2, 9.2, 9.1, 8.7], "600 K": [7.2, 7.2, 7.1, 6.9], "900 K": [6.4, 6.4, 6.4, 6.2]}, "highest_power_factor_over_relaxation_time_1e10_W_per_m_K2_s": {"300 K": 12, "600 K": 13, "900 K": 13}, "doping_at_that_power_factor_per_cm3": {"300 K": 1e+21, "600 K": 1e+21, "900 K": 1e+21}, "seebeck_coefficient_at_that_power_factor_microvolt_per_K": {"300 K": 189, "600 K": 242, "900 K": 280}, "gap_of_these_bands_eV": 6.12}, "structure": {"cell": {"a": 5.353, "b": 7.06, "c": 5.844, "beta": 92.54}, "sites": [["Na", "2a", 0, 0, 0], ["H", "2e", 0.3256, 0.25, 0.7946], ["H", "2e", 0.4542, 0.25, 0.0387], ["H", "4f", 0.2526, 0.059, 0.415], ["As", "2e", 0.6882, 0.25, 0.4775], ["O", "2e", 0.2905, 0.25, 0.9581], ["O", "2e", 0.3746, 0.25, 0.5013], ["O", "2e", 0.7728, 0.25, 0.2097], ["O", "4f", 0.1926, 0.5682, 0.3542]], "relaxed_in": "r²SCAN+rVV10", "starting_structure": "a measured one, of the deuterated compound, from the Crystallography Open Database"}, "ground_state": {"method": "r²SCAN+rVV10", "program": "dft", "energy_above_hull_meV_per_atom": 0, "magnetic_order": "none"}, "notes_on_the_results": {"notes": ["The holes are so heavy that they may hop rather than move in bands, which the calculation assumes.", "The bands are r²SCAN's, corrected by a fit to HSE06's own levels at 39 k-points. Near the edges the fit misses a point that is left out of it by about 4 meV, on average.", "The bands have a gap of 6.12 eV, against a gap of 4.86 eV in r²SCAN with spin–orbit coupling.", "Within 0.3 eV of their top, the valence bands have maxima at the zone-boundary point k = (0.5, 0, −0.5) (one valley), at the zone-boundary point k = (0.5, 0.5, −0.5) (one valley, 0.06 eV lower), at a point near k = (0.18, 0, 0.22) (2 valleys, 0.16 eV lower), at the zone-boundary point k = (0.5, 0, −0.5) (one valley, 0.23 eV lower) and further off at other points. Here k is in the reciprocal axes of the conventional cell. Valleys with a barrier of under 15 meV between them count as one.", "The highest power factor is sought among the dopings of 10¹⁷ to 10²¹ per cm³ that give the coefficient the carriers' own sign, and leave the Fermi level within 0.5 eV of the gap. At 300, 600 and 900 K it is still rising at one of those limits.", "The remaining notes are on the crystal's structure and ground state.", "Its volume ends 6% smaller than in the measured structure from which it began. The calculation leaves out thermal and zero-point expansion."]}, "run_times": {"this_property": ["r²SCAN single point (22 atoms, 48 k-points): 7 s on 4 vCPUs (AMD EPYC).", "r²SCAN single point (22 atoms, 180 k-points): 7 s on 16 vCPUs (AMD EPYC).", "r²SCAN single point with band energies (22 atoms, 48 k-points, bands at 103 k-points): 7 s on 16 vCPUs (AMD EPYC).", "r²SCAN single point with band energies, 2 runs (22 atoms, 48 k-points): 10 s (bands at 17 k-points) and 11 s (bands at 28 k-points) on 4 vCPUs (AMD EPYC).", "r²SCAN+SOC single point with band energies, 4 runs (22 atoms, 48 k-points): from 12 s (bands at 9 k-points) to 32 s (bands at 92 k-points) on 16 vCPUs (AMD EPYC), summing to 85 s.", "Gaussian-process model of a hybrid's correction to the bands, 3 runs: 1 s each on 4 vCPUs (AMD EPYC), summing to 3 s.", "HSE06+SOC single point with band energies, 2 runs (22 atoms, 20 k-points, light settings): 67 s (bands at 12 k-points) and 81 s (bands at 18 k-points) on 16 vCPUs (AMD EPYC).", "BoltzTraP2, band interpolation and Boltzmann transport (22 atoms, 14 bands, 156 irreducible k-points): 7 s on 4 vCPUs (AMD EPYC).", "BoltzTraP2, band interpolation and search for valleys (22 atoms, 14 bands, 156 irreducible k-points): 2 s on 4 vCPUs (AMD EPYC).", "Together these used 69 vCPU-minutes."]}}